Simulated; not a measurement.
{"formula": "Ba2SnO4", "space_group": "I4/mmm", "property": "point defect", "of": {"defect": "Sn on Ba's site"}, "method": {"name": "DD-RSH-CAM supercell at one k-point, with the atoms held where r²SCAN left them after a search in PBEsol, and corrected for its size", "program": "VASP 6.6.1, with our DFT code for the band gap and the permittivities, and pydefect 0.10.1 for the correction", "known_error": "This sort of defect wasn't checked systematically, but donors' levels deeper than 0.1 eV were 0.4 eV from measured ones on average, and anion vacancies' 0.2 eV."}, "notes": ["Charges from +2 to 0 were calculated, in a supercell of 63 atoms whose images lie 11.1 Å apart. There, at one k-point, VASP relaxed nine defect structures with PBEsol, and then, with r²SCAN, the best at each charge that the defect held. A relaxation stops, often at its first step in the second functional, once it is predicted to gain under 4 meV more in the first or 8 meV in the second, and that gain is counted. One that runs out of steps may have up to 50 meV left. The size correction (after Kumagai and Oba) uses a static permittivity of 12.9 to 19.6 by axis.", "VASP then ran DD-RSH-CAM on three of the defect's structures and on the perfect cell, with the atoms held. Those are the states that were stable in r²SCAN or might become so, and the hybrid hasn't tested any other charge. The valence-band top is the perfect cell's highest level, moved by r²SCAN's step from its k-point to the true top, and the gap of 5.7 eV is DD-RSH-CAM's by our DFT code. These values leave out spin–orbit coupling, which hardly changes the ground state's gap. DD-RSH-CAM's share of exact exchange falls from 100% at short range to 25% at long range, which is the inverse of the crystal's electronic permittivity, and is half way between at 0.3 Å.", "In our tests on nine oxides of Zn, Cd or main-group metals, DD-RSH-CAM's gap was always wider than the measured one, by 0.7 eV on average. So this gap may be too wide, and levels may lie nearer one edge or both than is given.", "The remaining notes are on the crystal's structure and ground state.", "The gap in r²SCAN is typically 20 to 30% too narrow, by our tests."], "caution": "Some of these results are doubtful; see the notes after them.", "structure": {"cell": {"a": 4.159, "c": 13.311}, "sites": [["Ba", "4e", 0, 0, 0.3538], ["Sn", "2a", 0, 0, 0], ["O", "4c", 0, 0.5, 0], ["O", "4e", 0, 0, 0.1552]], "relaxed_in": "r²SCAN", "starting_structure": "a measured one from the Crystallography Open Database"}, "values": {"host_band_gap_eV": 5.73, "stable_charges": null, "transition_levels": [{"charges": "+2/0", "above_valence_band_eV": null, "below_conduction_band_eV": null}]}, "ground_state": {"method": "r²SCAN", "program": "our DFT code", "energy_above_hull_meV_per_atom": 0, "magnetic_order": "none"}, "notes_on_the_results": {"notes": ["The study in r²SCAN has these doubts. A separate search, for the crystal's doping limits, found this defect lower, with a formation energy at the valence-band top of −2.49 eV at a charge of +2. So which charges are stable isn't settled, nor is any level or energy that this undercuts. The hybrid ran only on its structures, so a level beside a charge of +2 and 0 isn't settled here either.", "As the Fermi level rises through the gap, the defect's charge seems to go from +2 to 0. (+2/0) isn't settled, and came out 2.43 eV above the valence-band top and 3.30 eV below the conduction-band bottom. It takes more than one electron at once (negative U), and there the charge +1 lies 0.14 eV higher. No negative state was found to be stable in the gap.", "Counting from the valence-band top, the study from r²SCAN's energies, in HSE06's gap of 4.4 eV, has (+2/0) at 1.52 eV. That puts (+2/0) 2.86 eV below HSE06's conduction-band bottom. Not all of that study's levels are settled.", "At a charge of +2, it has 6 O at 2.07 to 2.94 Å, where Ba had 9 O at 2.64 to 2.94 Å, and lies 0.7 Å off the site, and 2 O atoms have moved 0.8 Å towards the defect's site. At a charge of 0, it has 4 O at 2.36 Å, where Ba had 9 O at 2.64 to 2.94 Å, and lies 0.4 Å off the site.", "At a charge of +1, DD-RSH-CAM leaves a force of 0.9 eV/Å, net of any in the perfect cell, on an atom of a localised state that misses being stable by 0.14 eV, so that state might gain up to some tenths of an eV by relaxing.", "No run was made at a negative charge, since the search stops where PBEsol shows no level of the defect's own for more electrons, so such a state isn't ruled out.", "Places off the site weren't searched at a charge of +2, and so small an ion may lie lower at one. Only the nearest neighbours are listed, so longer bonds may be left out."]}, "run_times": {"this_property": ["Our DFT code, r²SCAN DFPT permittivity and Born charges with their ground state (7 atoms, 72 k-points, 72-point k-mesh for the field's response in a reduced basis): 2.1 min on 4 vCPUs (AMD EPYC).", "Our DFT code, RPA@r²SCAN dielectric matrix at one q-point with its ground state (7 atoms, 9 k-points, 1,033 empty bands, 150 eV screening cutoff): 13 s on 16 vCPUs (AMD EPYC).", "Our DFT code, DD-RSH-CAM single point (7 atoms, 75 k-points): 18 s on 16 vCPUs (AMD EPYC).", "Our DFT code, DD-RSH-CAM's screened stand-in single point with band energies (7 atoms, 75 k-points, bands at 4 k-points): 46 s on 16 vCPUs (AMD EPYC).", "Our DFT code, r²SCAN single point (7 atoms, 72 k-points): 4 s on 4 vCPUs (Intel Xeon).", "Our DFT code, HSE06 single point with band energies (7 atoms, 75 k-points, bands at 4 k-points): 42 s on 16 vCPUs (Intel Xeon).", "Our DFT code, r²SCAN single point with band energies (7 atoms, 147 k-points, bands at 4 k-points): 4 s on 4 vCPUs (Intel Xeon).", "Our DFT code, r²SCAN DFPT Γ-point phonons, permittivity and Born charges with their ground state (7 atoms, 72 k-points, 72-point k-mesh for the field's response in a reduced basis): 4.4 min on 4 vCPUs (Intel Xeon).", "pydefect, finite-size charge corrections, 8 runs: 2 to 3 s each on 4 vCPUs, summing to 18 s.", "Its runs, timed or not, include those on the perfect crystal, and the semilocal search for the defect's structures."]}}